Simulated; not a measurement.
{"formula": "BaPdF6", "space_group": "R-3m", "property": "elastic stiffness", "method": {"name": "r²SCAN, from the stresses under strains of about 1% with the atoms relaxed, at 0 K", "program": "dft", "known_error": "In our tests of r²SCAN on semiconductors and insulators without moments, the bulk modulus was typically 6% from the measured one (167 crystals), and the shear modulus 4%, mostly too high (57)."}, "notes": ["The constants are the independent ones, in Voigt's notation, with x along a and y in the plane of a and b.", "The first three moduli are a polycrystal's, as Hill's means of Reuss's and Voigt's bounds, and they give the sound speeds and the Debye temperature. The hydrostatic bulk modulus is a single crystal's, in the limit of zero pressure. The minimum conductivity is Cahill's estimate of what vibrations alone would carry in the same solid fully disordered, at high temperature, and isn't the crystal's.", "An elastically stable crystal can still have unstable vibrations.", "The remaining notes are on the crystal's structure and ground state.", "In our tests on compounds of Rh, Ir, Pd, Pt or Au with oxygen or a halogen, the gap in r²SCAN was typically 30 to 50% narrower than HSE06's, which may itself be too wide."], "values": {"bulk_modulus_GPa": 57.0, "shear_modulus_GPa": 24.9, "young_modulus_GPa": 65.2, "poisson_ratio": 0.31, "elastically_stable": true, "elastic_constants_GPa": {"C11": 90.7, "C12": 40.7, "C13": 32.3, "C33": 124, "C44": 19.3, "C14": -2.1}, "density_g_per_cm3": 5.13, "hydrostatic_bulk_modulus_GPa": 56.8, "bulk_modulus_bounds_GPa": [56.8, 57.3], "shear_modulus_bounds_GPa": [23.8, 26.0], "universal_anisotropy_index": 0.48, "bulk_over_shear_modulus": 2.29, "young_moduli_along_x_y_z_GPa": [69.2, 69.2, 108], "linear_compressibilities_along_x_y_z_per_TPa": [6.45, 6.45, 4.72], "longitudinal_sound_speed_km_per_s": 4.19, "transverse_sound_speed_km_per_s": 2.2, "mean_sound_speed_km_per_s": 2.46, "debye_temperature_K": 301, "minimum_lattice_thermal_conductivity_W_per_m_K": 0.81}, "structure": {"cell": {"a": 7.476, "c": 7.179}, "sites": [["Ba", "3a", 0, 0, 0], ["Pd", "3b", 0, 0, 0.5], ["F", "18h", 0.1167, 0.8833, 0.664]], "relaxed_in": "r²SCAN", "starting_structure": "a calculated one from the Open Quantum Materials Database"}, "ground_state": {"method": "r²SCAN", "program": "dft", "energy_above_hull_meV_per_atom": 0, "magnetic_order": "none"}, "run_times": {"this_property": ["r²SCAN relaxation in a fixed cell for the elastic constants, 4 runs (8 atoms, 160 k-points, 3 steps): 8 to 10 s each on 16 vCPUs (AMD EPYC), summing to 35 s."]}}